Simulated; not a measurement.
{"material": "InBi on AlN(000-1)", "family": "contacts to nitride semiconductors", "design": {"semiconductor": "AlN", "face": "(000-1)", "contact": "InBi"}, "name": "InBi on AlN(000-1)", "semiconductor": "AlN", "semiconductor_face": "(000-1)", "contact": "InBi", "contact_structure": "relaxed from COD 9008957", "contact_space_group": "P4/nmm", "spin": "none, so any magnetic order is left out", "terminating_element": null, "segregated_element": null, "method": "Periodic cells of alternating semiconductor and contact, each with two interfaces and its own orientation of the contact, which takes the strain. The learned potential PET-MAD chose each cell's endings and arrangement. Our DFT code then relaxed all but the semiconductor's middle in r²SCAN (PAW, 480 eV). A barrier joins r²SCAN's Fermi level to the bulk's HSE06 band edges through the electrostatic potential in that middle, with spin–orbit coupling in the valence edge. It is the named face's, and the interface energy is the mean of that face's and the opposite one's. The interface energy is against the bulk semiconductor and the strained contact, whose strain energy is the learned potential's, at the chemical potentials given, which are in the middle of any range that is left free, and against the pure element for any added atoms. That with no reservoir has each cell at the potentials that favour it least, of those that the two crystals allow. A relaxation has settled once its forces are under 0.12 eV/Å and the next step promises under 0.03 eV, or once they are under 0.35 eV/Å and two steps have gained under 0.03 eV.", "check_against_measurements": {"summary": "This method failed its comparison with measurements on such contacts. Against published electron barriers of 13 contacts on GaN and AlN, it was 1.16 eV off (root mean square), though studies of n-type and p-type layers differ by more than that among themselves. Within one study, the difference between two contacts was 1.00 eV off, which is worse than the 0.42 eV of predicting none. AlGaN₂, BN, most compounds and interface energies are unchecked. That comparison came before the search was made to favour stoichiometric faces, and a rerun of most of its cases was still worse than predicting none. The calculated gaps of GaN and AlN are 3.15 and 5.61 eV, against a measured 3.43 (Liu et al., MRS Proceedings) and 6.02 (Physical Review B 82, 075208, 2010). So these values are this method's, and aren't known to be a real contact's.", "properties": {}}, "notes": ["with one cell, the barrier is that of the arrangement found, and another search could give a different one", "on this polar face the barrier is rough, as the potential's slope in the semiconductor's middle is followed in a straight line to the face", "every interface is clean and at 0 K; the search lets the outer 3 to 4 Å of each crystal mix, which for a reactive metal can take up most or all of the contact, as that may be only 11 Å thick", "the search is short and can miss the lowest arrangement, and the barriers have no image lowering or band bending", "the k-mesh is shifted to leave out the zone's centre, so states at a band's very edge aren't sampled; a negative barrier means that the Fermi level lies in the band, and its size is rough", "VASP supplied the band edges' small steps from the k-mesh to the true extrema, and the spin–orbit shift", "in choosing the cells, any more or less N than a stoichiometric face has was priced at whichever end of the semiconductor's range of chemical potentials favours it least", "the search could add or remove outer atoms, so the element that meets the contact needn't be the one that usually ends this face"], "electron_barrier_eV": 3.33, "hole_barrier_eV": 2.28, "hse06_band_gap_eV": 5.61, "interface_energy_J_per_m2": 1.72, "interface_energy_with_no_reservoir_J_per_m2": 1.73, "values_are": "means over the cells", "cells_without_a_result": 0, "barrier_standard_error_eV": 0.27, "barrier_standard_error_is": "from the 0.27 eV by which such a contact's cells usually scatter", "chemical_potentials_against_the_elements_eV": {"Al": -1.63, "N": -1.63, "In": -0.03, "Bi": -0.03}, "cells": [{"contact_face": "(100)", "contact_strains_percent": [0.6, -4.2], "area_angstrom2": 50.1, "formula": "Al54Bi14In16N54", "electron_barrier_eV": 3.33, "hole_barrier_eV": 2.28, "interface_energy_J_per_m2": 1.72, "rough_electron_barrier_at_the_opposite_face_eV": 1.97, "k_mesh": [6, 4, 1], "largest_force_eV_per_angstrom": 0.058, "relaxation_settled": true, "thickest_mixed_layer_angstrom": 0.0, "contact_atoms": 30, "contact_atoms_over_3.6_angstrom_from_the_semiconductors": 20, "structure_from_the_learned_potential": {"lattice_angstrom": [[4.659, 2.69, 0.0], [-4.659, 8.069, 0.0], [0.081, -1.124, 40.952]], "species": ["Bi", "In", "Bi", "In", "Bi", "In", "In", "Bi", "Al", "Al", "Al", "Al", "Al", "Al", "N", "N", "N", "N", "N", "N", "Al", "Al", "Al", "Al", "Al", "Al", "N", "N", "N", "N", "N", "N", "Al", "Al", "Al", "Al", "Al", "Al", "N", "N", "N", "N", "N", "N", "Al", "Al", "Al", "Al", "Al", "Al", "N", "N", "N", "N", "N", "N", "Al", "Al", "Al", "Al", "Al", "Al", "N", "N", "N", "N", "N", "N", "Al", "Al", "Al", "Al", "Al", "Al", "N", "N", "N", "N", "N", "N", "Al", "Al", "Al", "Al", "Al", "Al", "N", "N", "N", "N", "N", "N", "Al", "Al", "Al", "Al", "Al", "Al", "N", "N", "N", "N", "N", "N", "Al", "Al", "Al", "Al", "Al", "Al", "N", "N", "N", "N", "N", "N", "In", "In", "In", "In", "Bi", "In", "Bi", "In", "Bi", "Bi", "In", "In", "Bi", "Bi", "Bi", "Bi", "In", "In", "In", "In", "Bi", "Bi"], "cartesian_positions_angstrom": [[-2.444, 8.478, -15.511], [0.361, 7.338, -15.443], [-0.043, 4.331, -15.496], [2.821, 3.37, -15.349], [-2.654, 5.605, -13.078], [-1.014, 9.034, -12.868], [1.14, 5.309, -12.866], [-0.364, 1.541, -12.781], [-3.082, 5.391, -10.274], [-1.535, 8.104, -10.243], [4.623, 2.715, -10.247], [0.042, 5.373, -10.246], [1.52, 2.672, -10.052], [3.11, 5.331, -10.25], [-1.516, 6.294, -9.713], [0.03, 8.992, -9.677], [1.59, 6.287, -9.675], [-3.119, 8.944, -9.653], [-0.029, 3.582, -9.652], [3.07, 3.563, -9.604], [-1.541, 6.282, -7.764], [0.012, 8.97, -7.747], [1.562, 6.282, -7.746], [-3.109, 8.945, -7.709], [-0.019, 3.593, -7.708], [3.103, 3.585, -7.685], [-3.092, 5.386, -7.197], [-1.541, 8.069, -7.194], [0.006, 5.388, -7.192], [4.657, 2.683, -7.167], [3.1, 5.38, -7.166], [1.538, 2.68, -7.186], [1.559, 8.072, -5.268], [-1.546, 8.066, -5.263], [3.102, 5.382, -5.248], [0.002, 5.386, -5.262], [0.002, -0.006, -5.249], [1.548, 2.687, -5.252], [0.003, 8.961, -4.695], [1.556, 0.894, -4.698], [1.551, 6.281, -4.695], [-1.551, 6.276, -4.696], [3.104, 3.583, -4.698], [-0.001, 3.589, -4.698], [0.0, 8.966, -2.781], [1.553, 0.897, -2.781], [1.553, 6.276, -2.781], [-1.553, 6.276, -2.781], [3.106, 3.586, -2.781], [0.0, 3.586, -2.781], [1.553, 8.069, -2.193], [-1.553, 8.069, -2.193], [3.106, 5.38, -2.193], [0.0, 5.38, -2.193], [0.0, 0.0, -2.193], [1.553, 2.69, -2.193], [1.553, 8.069, -0.294], [-1.553, 8.069, -0.294], [3.106, 5.38, -0.294], [0.0, 5.38, -0.294], [0.0, 0.0, -0.294], [1.553, 2.69, -0.294], [0.0, 8.966, 0.294], [1.553, 0.897, 0.294], [1.553, 6.276, 0.294], [-1.553, 6.276, 0.294], [3.106, 3.586, 0.294], [0.0, 3.586, 0.294], [0.0, 8.966, 2.193], [1.553, 0.897, 2.193], [1.553, 6.276, 2.193], [-1.553, 6.276, 2.193], [3.106, 3.586, 2.193], [0.0, 3.586, 2.193], [1.553, 8.069, 2.781], [-1.553, 8.069, 2.781], [3.106, 5.38, 2.781], [0.0, 5.38, 2.781], [0.0, 0.0, 2.781], [1.553, 2.69, 2.781], [1.554, 8.069, 4.68], [-1.553, 8.068, 4.681], [3.106, 5.381, 4.68], [-0.0, 5.379, 4.681], [0.0, 0.0, 4.68], [1.553, 2.691, 4.682], [0.001, 8.964, 5.272], [1.553, 0.896, 5.273], [1.552, 6.276, 5.275], [-1.554, 6.275, 5.278], [3.106, 3.588, 5.273], [-0.002, 3.587, 5.277], [0.001, 8.963, 7.165], [1.553, 0.898, 7.169], [3.104, 3.59, 7.17], [1.551, 6.276, 7.172], [-0.002, 3.589, 7.176], [-1.552, 6.274, 7.177], [1.552, 2.691, 7.756], [-0.002, 10.755, 7.758], [-1.55, 8.07, 7.762], [3.102, 5.382, 7.772], [0.003, 5.382, 7.775], [1.551, 8.066, 7.776], [1.552, 2.693, 9.65], [-0.004, 0.015, 9.647], [-1.568, 8.059, 9.652], [3.106, 5.383, 9.672], [0.009, 5.38, 9.676], [-3.09, 5.365, 9.672], [-3.108, 8.966, 10.21], [3.105, 3.581, 10.231], [0.002, 3.585, 10.234], [-1.552, 6.279, 10.234], [-0.001, 8.966, 10.239], [1.554, 6.277, 10.288], [1.488, 0.939, 12.432], [-1.535, 6.205, 12.473], [0.008, 3.593, 12.49], [3.077, 3.661, 12.475], [-0.034, 8.955, 12.511], [1.603, 6.24, 12.57], [3.036, 2.383, 15.485], [0.675, 6.248, 15.481], [-2.198, 7.384, 15.699], [0.119, 3.255, 15.887], [1.654, 4.294, 18.241], [-0.687, 8.232, 18.165], [-2.454, 4.614, 18.0], [-0.146, 0.52, 18.186], [0.013, 3.247, 20.664], [-2.31, 7.242, 20.614], [0.616, 6.295, 20.581], [2.881, 2.203, 20.619], [1.631, 4.209, 23.056], [-0.725, 8.264, 23.034], [-2.526, 4.535, 23.108], [-0.16, 0.516, 23.1]]}, "structure_relaxed_in_r2scan": {"lattice_angstrom": [[4.659, 2.69, 0.0], [-4.659, 8.069, 0.0], [0.041, -1.154, 41.112]], "species": ["Bi", "In", "Bi", "In", "Bi", "In", "In", "Bi", "Al", "Al", "Al", "Al", "Al", "Al", "N", "N", "N", "N", "N", "N", "Al", "Al", "Al", "Al", "Al", "Al", "N", "N", "N", "N", "N", "N", "Al", "Al", "Al", "Al", "Al", "Al", "N", "N", "N", "N", "N", "N", "Al", "Al", "Al", "Al", "Al", "Al", "N", "N", "N", "N", "N", "N", "Al", "Al", "Al", "Al", "Al", "Al", "N", "N", "N", "N", "N", "N", "Al", "Al", "Al", "Al", "Al", "Al", "N", "N", "N", "N", "N", "N", "Al", "Al", "Al", "Al", "Al", "Al", "N", "N", "N", "N", "N", "N", "Al", "Al", "Al", "Al", "Al", "Al", "N", "N", "N", "N", "N", "N", "Al", "Al", "Al", "Al", "Al", "Al", "N", "N", "N", "N", "N", "N", "In", "In", "In", "In", "Bi", "In", "Bi", "In", "Bi", "Bi", "In", "In", "Bi", "Bi", "Bi", "Bi", "In", "In", "In", "In", "Bi", "Bi"], "cartesian_positions_angstrom": [[-2.402, 8.564, -15.493], [0.377, 7.376, -15.479], [0.031, 4.371, -15.486], [2.913, 3.446, -15.412], [-2.668, 5.618, -13.066], [-1.012, 9.028, -12.847], [1.127, 5.343, -12.843], [-0.34, 1.576, -12.734], [-3.078, 5.392, -10.295], [-1.54, 8.113, -10.29], [4.614, 2.711, -10.282], [0.045, 5.363, -10.292], [1.502, 2.659, -10.161], [3.102, 5.326, -10.283], [-1.508, 6.3, -9.718], [0.029, 8.985, -9.67], [1.585, 6.287, -9.67], [-3.127, 8.941, -9.655], [-0.032, 3.576, -9.654], [3.048, 3.551, -9.618], [-1.54, 6.282, -7.791], [0.009, 8.97, -7.766], [1.562, 6.279, -7.766], [-3.113, 8.949, -7.741], [-0.017, 3.585, -7.74], [3.09, 3.576, -7.721], [-3.093, 5.385, -7.186], [-1.546, 8.068, -7.181], [0.003, 5.384, -7.181], [4.652, 2.684, -7.159], [3.098, 5.374, -7.159], [1.534, 2.677, -7.164], [1.557, 8.071, -5.276], [-1.549, 8.066, -5.272], [3.101, 5.379, -5.259], [-0.001, 5.383, -5.272], [-0.002, -0.005, -5.259], [1.546, 2.685, -5.259], [0.002, 8.962, -4.687], [1.554, 0.891, -4.686], [1.551, 6.278, -4.686], [-1.553, 6.276, -4.687], [3.102, 3.583, -4.685], [-0.003, 3.589, -4.686], [0.0, 8.966, -2.781], [1.553, 0.897, -2.781], [1.553, 6.276, -2.781], [-1.553, 6.276, -2.781], [3.106, 3.586, -2.781], [0.0, 3.586, -2.781], [1.553, 8.069, -2.193], [-1.553, 8.069, -2.193], [3.106, 5.38, -2.193], [0.0, 5.38, -2.193], [0.0, 0.0, -2.193], [1.553, 2.69, -2.193], [1.553, 8.069, -0.294], [-1.553, 8.069, -0.294], [3.106, 5.38, -0.294], [0.0, 5.38, -0.294], [0.0, 0.0, -0.294], [1.553, 2.69, -0.294], [0.0, 8.966, 0.294], [1.553, 0.897, 0.294], [1.553, 6.276, 0.294], [-1.553, 6.276, 0.294], [3.106, 3.586, 0.294], [0.0, 3.586, 0.294], [0.0, 8.966, 2.193], [1.553, 0.897, 2.193], [1.553, 6.276, 2.193], [-1.553, 6.276, 2.193], [3.106, 3.586, 2.193], [0.0, 3.586, 2.193], [1.553, 8.069, 2.781], [-1.553, 8.069, 2.781], [3.106, 5.38, 2.781], [0.0, 5.38, 2.781], [0.0, 0.0, 2.781], [1.553, 2.69, 2.781], [1.555, 8.067, 4.684], [-1.553, 8.067, 4.686], [3.106, 5.38, 4.686], [-0.0, 5.379, 4.686], [0.0, 0.0, 4.685], [1.552, 2.69, 4.687], [0.002, 8.964, 5.26], [1.554, 0.895, 5.265], [1.553, 6.275, 5.267], [-1.553, 6.274, 5.27], [3.106, 3.587, 5.264], [-0.002, 3.587, 5.267], [0.003, 8.961, 7.16], [1.555, 0.896, 7.171], [3.103, 3.588, 7.171], [1.553, 6.272, 7.173], [-0.002, 3.588, 7.175], [-1.549, 6.27, 7.179], [1.551, 2.69, 7.741], [-0.002, 10.751, 7.739], [-1.547, 8.068, 7.743], [3.105, 5.38, 7.757], [0.005, 5.378, 7.76], [1.55, 8.065, 7.757], [1.548, 2.696, 9.649], [-0.004, 0.011, 9.639], [-1.564, 8.055, 9.646], [3.11, 5.384, 9.672], [0.008, 5.374, 9.677], [-3.088, 5.362, 9.666], [-3.106, 8.965, 10.175], [3.106, 3.581, 10.205], [0.003, 3.584, 10.235], [-1.55, 6.274, 10.214], [0.003, 8.963, 10.222], [1.556, 6.273, 10.261], [1.492, 0.933, 12.403], [-1.522, 6.208, 12.472], [0.003, 3.576, 12.534], [3.083, 3.644, 12.453], [-0.026, 8.963, 12.507], [1.588, 6.241, 12.551], [3.031, 2.405, 15.481], [0.696, 6.276, 15.551], [-2.18, 7.396, 15.737], [0.103, 3.275, 15.845], [1.619, 4.31, 18.291], [-0.693, 8.216, 18.222], [-2.464, 4.606, 18.106], [-0.195, 0.507, 18.165], [0.029, 3.326, 20.716], [-2.289, 7.303, 20.67], [0.628, 6.343, 20.705], [2.87, 2.242, 20.679], [1.638, 4.202, 23.171], [-0.734, 8.269, 23.16], [-2.524, 4.517, 23.265], [-0.158, 0.504, 23.128]]}}], "run_times": ["structure search with the learned potential PET-MAD (138 atoms): 429 s on 16 vCPUs (AMD EPYC).", "r²SCAN relaxation in our DFT code (138 atoms): 176 s on 16 vCPUs (Intel Xeon).", "r²SCAN single point in our DFT code (138 atoms): 582 s on 16 vCPUs (Intel Xeon)."]}